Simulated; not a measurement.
{"formula": "SrCa4Pd2", "space_group": "P2_1/m", "property": "electric field gradients and quadrupole couplings", "method": {"name": "r²SCAN", "program": "our DFT code", "known_error": "In our tests on 74 crystals, 83 quadrupole couplings of various elements lay typically 10% from the measured ones, and within 25% four times in five, though small ones can be far off."}, "notes": ["The gradients are for atoms at rest. Vzz is the tensor's principal value of largest size. A coupling is the size of eQVzz/h, for the isotope's tabulated quadrupole moment Q (Stone, IAEA, INDC(NDS)-0833, 2021). A site's number counts its element's sites in the structure's order."], "caution": "Some of these results are doubtful; see the notes after them.", "structure": {"cell": {"a": 8.035, "b": 6.717, "c": 8.825, "beta": 113.43}, "sites": [["Sr", "2e", 0.003, 0.25, 0.3369], ["Ca", "2e", 0.3294, 0.25, 0.7723], ["Ca", "2e", 0.6248, 0.25, 0.483], ["Ca", "4f", 0.2466, 0.0001, 0.0779], ["Pd", "2e", 0.5869, 0.25, 0.1274], ["Pd", "2e", 0.9764, 0.25, 0.7895]], "relaxed_in": "r²SCAN", "starting_structure": "a calculated one from the Alexandria database"}, "values": {"sites": {"Sr": {"Vzz_1e21_V_per_m2": 3.04, "asymmetry": 0.73, "isotope": "87Sr", "quadrupole_coupling_size_MHz": 22.4, "highest_NQR_line_MHz": 3.57}, "Ca1": {"Vzz_1e21_V_per_m2": 1.11, "asymmetry": 0.19, "Vzz_axis": "at 81° to its shortest bond (to Pd)", "isotope": "43Ca", "quadrupole_coupling_size_MHz": 1.1, "highest_NQR_line_MHz": 0.234}, "Ca2": {"Vzz_1e21_V_per_m2": -2.09, "asymmetry": 0.28, "Vzz_axis": "at 26° to its shortest bond (to Pd)", "isotope": "43Ca", "quadrupole_coupling_size_MHz": 2.06, "highest_NQR_line_MHz": 0.439}, "Ca3": {"Vzz_1e21_V_per_m2": -1.89, "asymmetry": 0.64, "Vzz_axis": "at 27° to its shortest bond (to Pd)", "isotope": "43Ca", "quadrupole_coupling_size_MHz": 1.86, "highest_NQR_line_MHz": 0.381}, "Pd1": {"Vzz_1e21_V_per_m2": -6.25, "asymmetry": 0.59, "isotope": "105Pd", "quadrupole_coupling_size_MHz": 99.7, "highest_NQR_line_MHz": 28.2}, "Pd2": {"Vzz_1e21_V_per_m2": 5.29, "asymmetry": 0.52, "isotope": "105Pd", "quadrupole_coupling_size_MHz": 84.5, "highest_NQR_line_MHz": 24.2}}}, "ground_state": {"method": "r²SCAN", "program": "our DFT code", "energy_above_hull_meV_per_atom": 53, "magnetic_order": "none"}, "notes_on_the_results": {"notes": ["The gradient at Pd1 and Pd2 is what is left of large parts that cancel. In our repeats of gradients over 0.3 × 10²¹ V/m² that passed our other checks, our DFT code's and VASP's sizes differed by over a quarter at 3 of 36 sites of Pd and 12 of 55 of Pt.", "At Sr, Pd1 and Pd2, a coarser mesh of k-points may change the gradient by up to a quarter, or by 0.04 × 10²¹ V/m² where it is small."]}, "run_times": {"this_property": ["Our DFT code, r²SCAN single point with electric field gradients, 2 runs (14 atoms): 10 s (216 k-points) and 17 s (420 k-points) on 16 vCPUs (AMD EPYC)."]}}